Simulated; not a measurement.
{"material": "amorphous SiO₂/largely crystalline HfO₂ with an oxide layer of 50% Ac and 50% Ge", "family": "dipole layers between amorphous silica and largely crystalline hafnia", "design": {"dopant": "Ge", "codopant": "Ac", "share": 50}, "added_cations_1e14_per_cm2": {"Ac": 3.63, "Ge": 3.63}, "method": "Learned potentials made this structure. NEP89 quenched the two films, and PET-MAD relaxed them, and then, with every mass set to 25 u, melted the middle of the stack at 5000 K, held it at 3200 K for 4.5 ps, cooled it to 1400 K in 9 ps and then to 100 K, and relaxed it. r²SCAN at 500 eV (PAW, Γ point, dipole correction) then relaxed it for up to 12 steps, towards 0.12 eV/Å. Atoms tagged 0 stayed where the potentials put them, and those tagged 2 moved as one body. The undoped stacks' and crystalline oxides' values were calculated beforehand in the DFT code, with the same PAW files. A threshold shift is the vacuum step of a blank, which is the same stack with a layer of HfO₂, less this stack's.", "check_against_measurements": "This method missed its check: for six elements, differences between mean shifts were 0.32 V off, where 0.25 was allowed and predicting no change gives 0.44. That supports a large change's direction, and not its size. The other quantities are unchecked. No measured shift was compared for Ac. No measured shift was compared for Ge.", "limits": "There is no silicon channel, gate metal or fixed charge, and the layer was put at the interface by hand. The potentials have no explicit long-range electrostatics. PET-MAD's energies favour large dipoles more than r²SCAN's do, so it probably exaggerates differences between layers. The slab's free faces can set its gap. The melt's height is fixed by an assumed volume for each oxide, which the added thickness mostly repeats.", "note": "This is one small glass. Its step scatters from glass to glass by 0.6 to 1.2 V, depending on the layer, so only the mean of many is a prediction. A state's shares are as the DFT code divides it among the atoms, and another division would give other shares.", "zero_of_the_shifts": "The blank only adds HfO₂ to HfO₂, which should shift nothing, yet its vacuum step lies 0.26 ± 0.05 V from that of the stack with no layer, for an unknown cause. So the zero of these shifts is unsure by about that much, and those from the blank were mostly more negative than the measured ones.", "threshold_shift_of_all_cells_V": {"mean": -0.442, "standard_error": 0.082, "cells": 124, "mean_from_the_stack_with_no_layer": -0.177}, "r2SCAN": {"vacuum_step_hafnia_less_silica_eV": -1.04, "slab_gap_eV": 3.44, "highest_filled_state_shares": {"O": 0.94, "Si": 0.04, "Hf": 0.0, "Ac": 0.02, "Ge": 0.0}, "lowest_empty_state_shares": {"O": 0.62, "Si": 0.06, "Hf": 0.18, "Ac": 0.06, "Ge": 0.09}, "threshold_shift_V": -0.519, "largest_force_left_eV_per_angstrom": 0.056, "dopants": {"Ac": {"effective_coordination_number": 5.58, "oxygen_bond_angstrom": 2.537, "share_of_its_oxygens_on_Si": 0.33, "share_of_its_oxygens_on_Hf": 0.58}, "Ge": {"effective_coordination_number": 3.92, "oxygen_bond_angstrom": 1.763, "share_of_its_oxygens_on_Si": 0.2, "share_of_its_oxygens_on_Hf": 0.73}}, "Si_O_Si_bridges": 44, "oxygens_on_one_Si": 8, "O_O_bonds": 0}, "structure_from_the_learned_potentials": {"cell_angstrom": [10.5, 10.5, 30.0], "elements": "O O Si O O O O Si Si O O Si O O O Si O O Si Si Si O O Si O O O Si O O Si Si O O O O O Si Si O O O Si Si O O Si O O Si O O O O O O O O O Si O Si Si O O O O Si Si O O Si O Hf O Hf O Hf Hf O O Hf Hf O O O O Hf O O O O O O O Hf O Hf O Hf O Hf O O Hf O O Hf O O O Hf O Hf O O O O O Hf O O O Hf O O O O Hf Hf O Hf Hf Hf O O O Hf O O O O O Hf O Ac O O Ac O O O Ge O Ac O O O Ge O Ge O O Ac O Ge", "tags": "0111010001010011100100100000110011000100101011101110101000011010111101111122111211212222112221121111121221112222222211111211121212211212222112221111111111111111111111", "positions_angstrom": [[2.293, 9.936, 7.43], [8.379, 1.593, 12.051], [5.19, 7.554, 12.527], [2.967, 5.278, 11.039], [10.026, 10.475, 7.636], [9.283, 6.111, 12.219], [7.614, 9.796, 6.327], [3.198, 8.731, 6.836], [0.568, 2.601, 8.904], [6.041, 0.61, 11.08], [9.346, 1.275, 5.539], [7.213, 0.5, 12.24], [1.461, 1.271, 8.911], [9.196, 4.045, 5.67], [5.214, 4.016, 13.071], [6.479, 6.661, 9.959], [5.623, 8.594, 13.748], [6.15, 9.936, 8.482], [1.002, 10.329, 8.33], [9.345, 4.69, 13.003], [3.392, 6.002, 7.712], [3.493, 7.612, 7.989], [7.727, 4.215, 12.982], [0.441, 7.893, 6.036], [5.853, 1.203, 6.521], [0.282, 7.858, 7.677], [1.754, 5.787, 7.779], [6.083, 5.442, 6.978], [7.781, 7.636, 10.05], [6.45, 0.806, 13.647], [0.398, 6.431, 8.488], [9.341, 2.633, 6.459], [6.495, 5.251, 10.838], [3.522, 2.672, 10.547], [2.081, 8.043, 5.764], [0.166, 2.857, 7.362], [4.703, 9.292, 6.354], [3.012, 4.037, 9.944], [6.062, 10.117, 6.866], [10.09, 9.16, 5.455], [4.608, 4.97, 15.466], [6.029, 2.026, 8.982], [2.617, 5.921, 12.456], [9.2, 10.286, 6.23], [1.213, 9.524, 9.7], [1.452, 3.809, 9.479], [10.446, 7.0, 11.507], [9.614, 5.577, 7.892], [8.142, 10.336, 9.876], [4.019, 3.997, 14.255], [9.796, 2.348, 9.896], [6.267, 6.156, 8.421], [10.102, 3.588, 12.144], [4.55, 5.86, 6.511], [7.68, 9.438, 12.189], [10.116, 6.56, 5.524], [7.469, 5.895, 6.205], [5.995, 3.833, 6.982], [8.076, 2.392, 7.439], [6.627, 0.552, 9.562], [8.552, 7.84, 15.391], [9.087, 5.544, 6.315], [9.871, 2.101, 11.518], [3.85, 4.76, 8.682], [9.858, 8.495, 11.316], [1.236, 6.771, 12.467], [5.426, 7.593, 10.914], [8.402, 8.972, 10.787], [6.465, 2.39, 7.464], [0.558, 1.164, 11.954], [0.363, 6.44, 10.063], [6.39, 4.906, 12.406], [7.515, 10.03, 18.54], [9.895, 3.456, 19.232], [4.608, 0.578, 22.536], [8.1, 1.84, 24.115], [9.727, 3.152, 17.137], [1.199, 6.203, 20.458], [2.58, 3.367, 19.351], [6.346, 2.991, 24.544], [0.13, 8.001, 17.013], [6.792, 7.131, 15.189], [9.846, 4.426, 23.012], [4.612, 3.818, 19.508], [4.607, 5.828, 22.53], [9.853, 0.55, 24.489], [1.096, 0.584, 22.531], [4.602, 7.088, 24.112], [3.263, 3.32, 17.381], [1.058, 4.824, 18.865], [9.855, 8.241, 24.542], [8.103, 8.556, 22.729], [4.604, 8.555, 22.723], [8.423, 2.148, 19.485], [9.748, 4.713, 14.526], [4.6, 1.84, 24.115], [6.118, 9.846, 20.82], [4.475, 0.842, 20.503], [6.389, 8.298, 16.706], [4.604, 5.773, 20.34], [4.106, 0.762, 18.474], [1.097, 1.841, 24.114], [8.375, 7.295, 18.369], [1.096, 3.308, 22.722], [1.099, 7.091, 24.109], [3.004, 9.908, 20.928], [1.455, 1.691, 16.1], [8.477, 8.845, 17.257], [6.356, 0.55, 24.486], [4.599, 3.302, 22.72], [2.849, 5.798, 24.474], [9.852, 9.678, 23.015], [8.095, 5.834, 22.532], [2.848, 4.421, 23.01], [8.097, 3.307, 22.724], [1.091, 5.831, 22.529], [6.056, 3.373, 17.356], [2.717, 4.685, 20.902], [4.943, 0.18, 15.784], [7.867, 0.367, 20.329], [8.255, 4.742, 18.836], [2.85, 8.238, 24.54], [4.652, 5.96, 18.095], [6.672, 3.381, 19.353], [6.248, 1.822, 20.494], [6.35, 5.799, 24.488], [9.955, 7.101, 20.435], [6.35, 8.24, 24.545], [3.36, 1.248, 16.543], [6.355, 9.674, 23.018], [8.108, 0.583, 22.533], [1.239, 0.392, 20.42], [8.123, 6.284, 20.234], [6.348, 4.425, 23.014], [9.904, 4.528, 20.911], [9.847, 2.992, 24.542], [2.85, 0.549, 24.482], [8.101, 7.088, 24.116], [2.849, 2.99, 24.54], [3.035, 7.054, 20.038], [9.795, 10.274, 20.813], [1.102, 8.558, 22.718], [9.846, 5.8, 24.484], [2.853, 9.674, 23.015], [2.561, 9.8, 16.608], [7.261, 2.943, 15.206], [7.367, 5.396, 15.811], [10.067, 10.495, 17.152], [4.991, 8.641, 18.581], [6.167, 7.096, 20.091], [6.256, 6.399, 13.126], [2.732, 4.756, 13.606], [5.008, 10.309, 14.107], [6.547, 4.717, 20.849], [9.688, 5.76, 16.644], [3.956, 2.515, 14.854], [0.882, 2.068, 19.23], [9.006, 1.477, 15.163], [1.054, 9.424, 17.372], [3.704, 7.079, 12.831], [10.255, 1.63, 16.329], [3.684, 10.328, 13.078], [2.824, 1.946, 20.729], [2.571, 0.472, 11.095], [1.367, 9.488, 19.055], [4.635, 4.47, 17.194]]}, "structure_after_r2SCAN": {"cell_angstrom": [10.5, 10.5, 30.0], "elements": "O O Si O O O O Si Si O O Si O O O Si O O Si Si Si O O Si O O O Si O O Si Si O O O O O Si Si O O O Si Si O O Si O O Si O O O O O O O O O Si O Si Si O O O O Si Si O O Si O Hf O Hf O Hf Hf O O Hf Hf O O O O Hf O O O O O O O Hf O Hf O Hf O Hf O O Hf O O Hf O O O Hf O Hf O O O O O Hf O O O Hf O O O O Hf Hf O Hf Hf Hf O O O Hf O O O O O Hf O Ac O O Ac O O O Ge O Ac O O O Ge O Ge O O Ac O Ge", "tags": "0111010001010011100100100000110011000100101011101110101000011010111101111122111211212222112221121111121221112222222211111211121212211212222112221111111111111111111111", "positions_angstrom": [[2.293, 9.936, 7.43], [8.228, 1.684, 11.953], [5.114, 7.633, 12.465], [2.908, 5.352, 10.99], [10.026, 10.475, 7.636], [9.214, 6.147, 12.137], [7.614, 9.796, 6.327], [3.198, 8.731, 6.836], [0.568, 2.601, 8.904], [5.951, 0.556, 11.069], [9.346, 1.275, 5.539], [7.122, 0.558, 12.249], [1.461, 1.271, 8.911], [9.196, 4.045, 5.67], [5.175, 4.176, 13.12], [6.433, 6.697, 9.95], [5.515, 8.721, 13.644], [6.15, 9.936, 8.482], [1.002, 10.329, 8.33], [9.318, 4.748, 12.975], [3.392, 6.002, 7.712], [3.493, 7.612, 7.989], [7.688, 4.324, 13.028], [0.441, 7.893, 6.036], [5.853, 1.203, 6.521], [0.282, 7.858, 7.677], [1.754, 5.787, 7.779], [6.083, 5.442, 6.978], [7.715, 7.694, 10.072], [6.352, 0.872, 13.649], [0.398, 6.431, 8.488], [9.341, 2.633, 6.459], [6.456, 5.291, 10.829], [3.526, 2.735, 10.592], [2.081, 8.043, 5.764], [0.166, 2.857, 7.362], [4.703, 9.292, 6.354], [2.995, 4.069, 9.948], [6.062, 10.117, 6.866], [10.09, 9.16, 5.455], [4.441, 5.189, 15.444], [6.029, 2.026, 8.982], [2.546, 5.979, 12.409], [9.2, 10.286, 6.23], [1.195, 9.516, 9.692], [1.446, 3.816, 9.467], [10.39, 7.046, 11.477], [9.614, 5.577, 7.892], [8.11, 10.376, 9.878], [3.935, 4.173, 14.261], [9.769, 2.381, 9.859], [6.267, 6.156, 8.421], [10.016, 3.624, 12.099], [4.55, 5.86, 6.511], [7.664, 9.509, 12.216], [10.116, 6.56, 5.524], [7.469, 5.895, 6.205], [5.995, 3.833, 6.982], [8.076, 2.392, 7.439], [6.593, 0.556, 9.572], [8.696, 8.068, 15.289], [9.087, 5.544, 6.315], [9.76, 2.135, 11.488], [3.85, 4.76, 8.682], [9.812, 8.537, 11.299], [1.173, 6.832, 12.447], [5.331, 7.629, 10.846], [8.359, 9.027, 10.8], [6.465, 2.39, 7.464], [0.401, 1.154, 11.941], [0.34, 6.465, 10.054], [6.37, 5.004, 12.408], [7.355, 10.308, 18.458], [9.523, 3.838, 19.175], [4.264, 0.989, 22.496], [7.756, 2.251, 24.075], [9.403, 3.402, 17.087], [0.801, 6.557, 20.419], [2.247, 3.784, 19.29], [6.002, 3.402, 24.504], [-0.012, 8.318, 17.171], [6.946, 7.42, 14.941], [9.502, 4.836, 22.973], [4.282, 4.399, 19.379], [4.264, 6.238, 22.491], [9.509, 0.96, 24.45], [0.753, 0.994, 22.492], [4.258, 7.498, 24.073], [3.002, 3.656, 17.346], [0.686, 5.212, 18.762], [9.512, 8.651, 24.502], [7.76, 8.967, 22.689], [4.261, 8.965, 22.684], [8.078, 2.518, 19.496], [9.866, 4.92, 14.437], [4.257, 2.251, 24.076], [5.833, 10.187, 20.769], [4.172, 1.018, 20.416], [6.458, 8.638, 16.393], [4.252, 6.286, 20.284], [3.955, 0.966, 18.351], [0.754, 2.251, 24.074], [8.144, 7.56, 18.284], [0.753, 3.718, 22.683], [0.755, 7.502, 24.069], [2.608, 10.264, 20.917], [1.278, 2.04, 16.153], [8.396, 9.098, 17.183], [6.013, 0.96, 24.447], [4.256, 3.712, 22.681], [2.506, 6.209, 24.435], [9.509, 10.088, 22.976], [7.752, 6.244, 22.492], [2.505, 4.832, 22.97], [7.754, 3.717, 22.685], [0.748, 6.242, 22.489], [5.787, 3.754, 17.386], [2.348, 5.037, 20.864], [4.816, 0.318, 15.829], [7.556, 0.715, 20.256], [7.899, 5.08, 18.814], [2.506, 8.649, 24.501], [4.307, 6.447, 17.929], [6.322, 3.772, 19.381], [5.85, 2.158, 20.395], [6.007, 6.209, 24.448], [9.602, 7.527, 20.455], [6.006, 8.65, 24.506], [3.193, 1.502, 16.492], [6.012, 10.084, 22.978], [7.764, 0.993, 22.494], [0.908, 0.825, 20.381], [7.805, 6.656, 20.16], [6.005, 4.836, 22.975], [9.588, 4.941, 20.857], [9.504, 3.402, 24.502], [2.506, 0.959, 24.443], [7.758, 7.498, 24.077], [2.505, 3.4, 24.5], [2.615, 7.413, 20.029], [9.472, 10.661, 20.771], [0.758, 8.968, 22.679], [9.503, 6.21, 24.445], [2.509, 10.084, 22.976], [2.365, 10.077, 16.407], [7.012, 3.19, 15.279], [7.344, 5.682, 15.648], [9.842, 10.799, 16.857], [4.942, 9.012, 18.153], [5.867, 7.484, 19.976], [6.253, 6.54, 13.033], [2.624, 4.814, 13.552], [4.9, 10.42, 14.147], [6.196, 5.119, 20.848], [9.714, 6.02, 16.503], [3.93, 2.696, 14.885], [0.529, 2.521, 19.291], [8.921, 1.936, 14.893], [0.858, 9.816, 17.208], [3.656, 7.109, 12.803], [10.059, 1.991, 16.165], [3.508, 10.474, 13.222], [2.62, 2.286, 20.524], [2.498, 0.533, 11.144], [1.135, 10.18, 18.852], [4.36, 4.845, 17.22]]}, "run_times": ["melt and quench of 2 cells with the learned potential PET-MAD, 64 runs (166 atoms): 2,563 to 6,130 s each on 4 vCPUs (AMD EPYC, Intel Xeon).", "r²SCAN relaxation, 128 runs (166 atoms): 280 to 3,673 s each on 16 vCPUs (AMD EPYC, Intel Xeon).", "HSE06 single point, 4 runs (166 atoms): 729 to 1,142 s each on 16 vCPUs (AMD EPYC)."]}